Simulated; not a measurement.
{"formula": "Ti3PO2", "space_group": "P-3m1", "property": "Bader charges", "method": {"name": "r²SCAN, with Bader's analysis of the density", "program": "our DFT code", "known_error": "In our tests on over 100 crystals, our DFT code's and VASP's mean charges of an element differed by 0.01 e in the median, and by about 0.3 e at most, in perchlorates, where our DFT code's match a calculation with all the electrons."}, "notes": ["Sites are numbered by element in the order of the structure's list, and are given only where an element's atoms differ by 0.05 e or more.", "A Bader charge is not an oxidation state: in a salt it's usually smaller, and in an alloy it also counts how the atoms share the space.", "Our own script averages the atoms' charges, and gives any maximum of the density on a bond between two like atoms of a non-metal or metalloid to those atoms.", "Electrons between the atoms, as in an electride, count as an atom's unless the density has a maximum there.", "The remaining notes are on the crystal's structure and ground state.", "Without a U, r²SCAN can turn an insulating oxide or halide with moments into a metal.", "r²SCAN can give a metal moments that are too large, or that the real one lacks, and can choose the wrong order."], "caution": "The crystal's structure or ground state is in some doubt; see the notes after the results.", "structure": {"cell": {"a": 3.187, "c": 7.95}, "sites": [["Ti", "1a", 0, 0, 0], ["Ti", "2d", "1/3", "2/3", 0.2952], ["P", "1b", 0, 0, 0.5], ["O", "2d", "1/3", "2/3", 0.8588]], "relaxed_in": "r²SCAN", "starting_structure": "a calculated one from the Materials Project"}, "values": {"mean_charges_e": {"Ti": 1.53, "P": -1.53, "O": -1.53}, "charges_of_unlike_sites_e": {"Ti1": 1.6, "Ti2": 1.5}, "mean_basin_volumes_Å3": {"Ti": 9.4, "P": 19.6, "O": 11.1}}, "ground_state": {"method": "r²SCAN", "program": "our DFT code", "energy_above_hull_meV_per_atom": 360, "magnetic_order": "antiferromagnetic"}, "notes_on_the_results": {"notes": ["The remaining notes are on the crystal's structure and ground state.", "In its magnetic order, a distortion strains the crystal by up to 0.6% and shifts atoms by up to 0.01 Å, which is averaged out in the structure that is given."]}, "run_times": {"this_property": ["Our DFT code, r²SCAN single point with Bader charges (12 atoms, 972 k-points, spin-polarised): 73 s on 16 vCPUs (AMD EPYC)."]}}